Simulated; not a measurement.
{"formula": "Mg2Ni3In2", "space_group": "R3m", "property": "optical response and colour of a metal", "method": {"name": "r²SCAN", "program": "dft", "known_error": "In our tests on 21 metals, its reflectance near 633 nm missed the measured one by 4 percentage points in the median, but by 19 to 28 in copper, TiN and AuAl₂, and in an earlier test by 38 in VN."}, "notes": ["The spectrum is that of independent particles, without local fields or spin–orbit coupling. The free electrons' damping isn't calculated, but taken as 0.1 eV. The transitions between bands are smeared by 0.1 eV, and their lifetimes, which would smooth peaks and dips, are left out.", "A reflectance is a flat surface's at normal incidence, and the colour is that of its mirror reflection in daylight. They and ε are means over polarisations. The film is free-standing and has that mean ε, and the sunlight is AM1.5G. The sphere is far smaller than the wavelength, and a value for a range is a mean over photon energy. The dip is the lowest clear local minimum from 390 to 750 nm, and its place is only rough.", "The lowest plasmon is taken as the first energy at which ε₁ rises through zero with an ε₂ under 2, or under 5 if that zero is sharp. The strongest peak of energy loss can lie far higher. Over 8 eV ε₁ often grazes zero, so the plasmon can be many eV wide, and another zero could have counted. Its energy hasn't been tested against measurement."], "caution": "The crystal's structure or ground state is in some doubt; see the notes after the results.", "values": {"unscreened_plasma_energy_of_free_electrons_eV": 4.83, "least_unscreened_plasma_energy_over_polarisations_eV": 3.86, "polarisation_of_plasmon_and_onset": "across c", "lowest_plasmon_eV": 13.29, "interband_onset_eV": null, "reflectance_percent": {"450 nm": 37, "550 nm": 46, "633 nm": 60, "650 nm": 63}, "permittivity_at_633_nm": {"ε1": -6.9, "ε2": 10}, "dip_in_reflectance": {"wavelength_nm": 450, "reflectance_percent": 37}, "interband_ε2": {"0.5 eV": 46, "0.75 eV": 41, "1 eV": 44, "1.25 eV": 28, "1.5 eV": 19, "2 eV": 9.4, "3 eV": 12, "5 eV": 5.8}, "plasmonic_quality_−ε1/ε2_at_633_nm": 0.69, "colour_CIELAB": {"L*": 75, "a*": 7, "b*": 10, "C*": 13}, "sunlight_absorbed_by_an_opaque_piece_percent": 38, "daylight_through_a_10_nm_film_percent": 42, "width_of_hyperbolic_range_eV": 0.0, "absorption_of_a_small_sphere_in_water_um2_per_um3": {"400 to 700 nm": 22, "700 to 1350 nm": 4.9}, "mean_interband_ε2_from_800_to_2500_nm": 35}, "structure": {"cell": {"a": 4.319, "c": 20.865}, "sites": [["Mg", "3a", 0, 0, 0], ["Mg", "3a", 0, 0, 0.4899], ["Ni", "3a", 0, 0, 0.1269], ["Ni", "3a", 0, 0, 0.6146], ["Ni", "3a", 0, 0, 0.8713], ["In", "3a", 0, 0, 0.2503], ["In", "3a", 0, 0, 0.7431]], "relaxed_in": "r²SCAN", "starting_structure": "a guess, made by putting other elements into another crystal's structure, and relaxing or resizing it with learned potentials"}, "ground_state": {"method": "r²SCAN", "program": "dft", "energy_above_hull_meV_per_atom": 4, "magnetic_order": "none"}, "notes_on_the_results": {"notes": ["The free electrons' plasma energy is 4.83 eV (5.3 across c and 3.9 along c). The plasmon is given for light polarised across c, where the crystal conducts best. That polarisation's ε₁ first rises through zero at 2.42 eV, but with an ε₂ of 9.1 that is too damped to count as a plasmon. The lowest zero that is sharp, or has little loss, is the plasmon at 13.29 eV.", "Up to 8 eV, the mean ε₂ of the transitions between bands has local peaks of 54 at 0.9 eV and 16 at 3.4 eV. For light polarised across c, the ε₂ of the transitions between bands is already over 1 at 0.3 eV, the lowest energy that is looked at, so no onset is given. A clear window, in which it stays under 1 just above the plasmon, is looked for only where the plasmon lies under 5 eV.", "At 633 nm, depending on the polarisation, it reflects 59% across c and 63% along c, a contrast of 4 points.", "Between 0.5 and 5 eV, a small sphere of it in water absorbs with its most prominent peak at 2.36 eV, where its cross-section for each volume is 26 μm² per μm³ and ε is −2.0 + 9.5i for the polarisation that absorbs most. By 5 eV that cross-section has risen further, to 88. The sphere's plasmon needs ε₁ near −3.5 and a small ε₂.", "From 2.42 eV to 2.59 eV, ε₁ is negative for one polarisation and positive for another, and that is the widest of several such stretches. But to count as hyperbolic it has to be larger in size than ε₂ in both, and no such range is 0.05 eV wide. Within that stretch it comes nearest at 2.51 eV, where ε is 0.85 + 9.3i across c and −0.77 + 8.9i along c.", "The remaining notes are on the crystal's structure and ground state.", "Learned potentials relaxed some other structures of this formula and put them higher, and DFT didn't calculate them, so one may still be lower."]}, "run_times": {"this_property": ["r²SCAN single point with independent-particle optics (7 atoms, 500 k-points, 101 bands, k·p interpolation between the k-points): 89 s on 4 vCPUs (AMD EPYC)."]}}